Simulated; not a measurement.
{"formula": "C6H18CoHgN4S5Sb2", "space_group": "P-1", "property": "effective masses", "method": {"name": "r²SCAN+rVV10 without spin–orbit coupling or phonons, as the bare bands' conductivity masses, averaged over each edge's carriers at 300 K", "program": "The DFT code and BoltzTraP2 26.3.1"}, "notes": ["A carrier's mass is the harmonic mean over directions.", "The distance to the next band is the least at one k-point, among the states within 0.1 eV of the edge.", "Spin–orbit coupling on its heavy atoms can change the masses markedly.", "The moments are held in their order, which a real crystal may have lost at 300 K. Another order, even of nearly the same energy, can halve or double a heavy mass.", "Values are capped at 50 mₑ. A heavier mass is only rough, and the interpolation's noise can make it far too light.", "Coordinates of k are in the reciprocal axes of the conventional cell.", "The remaining notes are on the crystal's structure and ground state.", "Without a U, the gap in r²SCAN+rVV10 of a compound with moments on an open d shell can be several times too narrow.", "r²SCAN+rVV10 can choose the wrong magnetic order, or give one to a crystal that really has none."], "caution": "Some of these results are doubtful; see the notes after them.", "structure": {"cell": {"a": 7.325, "b": 10.376, "c": 12.273, "alpha": 69.37, "beta": 78.31, "gamma": 86.62}, "sites": [["N", "2i", 0.0089, 0.2653, 0.2831], ["N", "2i", 0.1492, 0.9547, 0.2576], ["N", "2i", 0.2171, 0.2146, 0.0853], ["N", "2i", 0.4833, 0.2208, 0.2146], ["H", "2i", -0.0064, 0.106, 0.0744], ["H", "2i", 0.0073, 0.9391, 0.282], ["H", "2i", 0.0396, 0.358, -0.0146], ["H", "2i", 0.054, 0.3534, 0.2899], ["H", "2i", 0.0923, 0.7768, 0.6436], ["H", "2i", 0.1605, 0.6102, 0.8356], ["H", "2i", 0.1485, 0.787, 0.8185], ["H", "2i", 0.151, 0.8822, 0.1145], ["H", "2i", 0.1698, 0.4223, 0.0627], ["H", "2i", 0.1916, 0.119, 0.9612], ["H", "2i", 0.2064, 0.8698, 0.3106], ["H", "2i", 0.3601, 0.9578, 0.115], ["H", "2i", 0.3494, 0.6608, 0.9527], ["H", "2i", 0.4151, 0.3259, 0.931], ["H", "2i", 0.4287, 0.8609, 0.7799], ["H", "2i", 0.4402, 0.4133, 0.0948], ["H", "2i", 0.4839, 0.1618, 0.0171], ["H", "2i", 0.4791, 0.7282, 0.7354], ["Hg", "2i", 0.1688, 0.3391, 0.7212], ["Co", "2i", 0.2226, 0.1284, 0.2863], ["Sb", "2i", 0.2934, 0.5747, 0.3722], ["Sb", "2i", 0.4323, 0.1759, 0.5286], ["C", "2i", 0.0674, 0.6983, 0.8259], ["C", "2i", 0.092, 0.3327, 0.0683], ["C", "2i", 0.146, 0.104, 0.0559], ["C", "2i", 0.2082, 0.9662, 0.1321], ["C", "2i", 0.4096, 0.2547, 0.0223], ["C", "2i", 0.4956, 0.6832, 0.9088], ["S", "2i", 0.1529, 0.603, 0.2001], ["S", "2i", 0.1462, 0.3487, 0.4963], ["S", "2i", 0.2591, 0.0142, 0.4811], ["S", "2i", 0.3222, 0.0993, 0.7433], ["S", "2i", 0.4132, 0.5141, 0.6997]], "relaxed_in": "r²SCAN+rVV10", "starting_structure": "a measured one from the Crystallography Open Database"}, "values": {"electron_mass_mₑ": 39, "electron_masses_by_direction_mₑ": {"at 9° from [1−10]": 20, "at 11° from [110]": 44, "at 3° from the normal to the ab plane": "over 50"}, "electron_mass_within_layers_mₑ": 28, "electron_density_of_states_mass_mₑ": 13, "effective_density_of_conduction_states_at_300_K_per_cm3": 1.2e+21, "conduction_bottom_at": "Γ", "distance_to_the_next_conduction_band_of_its_spin_eV": 0.12, "hole_mass_mₑ": 8.5, "hole_masses_by_direction_mₑ": {"at 9° from b": 5.2, "at 17° from the normal to the ab plane": 6.6, "at 4° from the normal to the bc plane": "over 50"}, "hole_mass_within_layers_mₑ": 9.5, "hole_density_of_states_mass_mₑ": 10, "effective_density_of_valence_states_at_300_K_per_cm3": 8e+20, "valence_top_at": "near k = (0.51, −0.11, 0.12)", "distance_to_the_next_valence_band_of_its_spin_eV": 0.06}, "ground_state": {"method": "r²SCAN+rVV10", "program": "dft", "energy_above_hull_meV_per_atom": 88, "magnetic_order": "antiferromagnetic"}, "notes_on_the_results": {"notes": ["Electrons, whose edge lies at Γ: 20.4 mₑ at 9° from [1−10], 43.8 at 11° from [110] and 200 at 3° from the normal to the ab plane, with a harmonic mean of 39.1. Within the layers the mass runs from 20.4 mₑ at 9° from [1−10] to 43.9 at 11° from [110], with a harmonic mean of 27.9. Their density-of-states mass, with all bands and valleys, is 13.2 mₑ. At the edge's own wavevector, the next band of its spin lies 0.16 eV higher. Among the states within 0.1 eV of the edge, that vertical distance falls to about 0.12 eV.", "The valence band comes within 0.02 eV of its top at Γ too.", "Holes, whose edge lies at a point near k = (0.51, −0.11, 0.12): 5.24 mₑ at 9° from b, 6.64 at 17° from the normal to the ab plane and 74 at 4° from the normal to the bc plane, with a harmonic mean of 8.45. Within the layers the mass runs from 5.27 mₑ at 2° from b to 46.3 at 2° from a, with a harmonic mean of 9.46. Their band comes within 0.02 eV of that edge at Γ, where the gap counts as direct. Their density-of-states mass, with all bands and valleys, is 10.0 mₑ. At the edge's own wavevector, the next band of its spin lies 0.13 eV lower. Among the states within 0.1 eV of the edge, that vertical distance falls to about 0.06 eV.", "HSE06 puts the conduction bottom at zone-boundary point k = (0.5, 0, 0.5), so the electrons' masses may differ from these.", "HSE06 puts the valence top at zone-boundary point k = (0.5, 0, 0.5), so the holes' masses may differ from these."], "on_the_method": {"known_error": "We have no test on magnets or on bands as narrow as its electrons' and holes', whose masses depend strongly on the functional, and whose real carriers often hop as small polarons."}}, "run_times": {"this_property": ["r²SCAN+rVV10 single point with band energies, 6 runs (74 atoms, 48 k-points, spin-polarised): from 83 s (bands at 2 k-points) to 14 min (bands at 320 k-points) on 16 vCPUs (AMD EPYC), summing to 41 min.", "BoltzTraP2, band interpolation and Boltzmann transport (74 atoms, 20 bands, 511 irreducible k-points): 6 s on 4 vCPUs (AMD EPYC).", "Together these used 11 vCPU-hours."]}}